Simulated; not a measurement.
{"formula": "Cs2Hg3Se4", "space_group": "Ibam", "property": "lattice thermal conductivity", "of": {"temperature_K": 300}, "method": {"name": "the phonons' Boltzmann equation with three-phonon, four-phonon and isotope scattering, and wave-like tunnelling between branches, on forces from r²SCAN+rVV10", "program": "The DFT code, phono3py 4.13 and FourPhonon 1.3, with our own scripts for the force constants", "known_error": "In our tests near 300 K, some in PBEsol, crystals that were too anharmonic for this method or had imaginary modes came out at 0.3 to 4 times the measured value."}, "notes": ["The crystal is taken as perfectly ordered, and any mixing of its elements on one kind of site, as in a solid solution, would usually lower the conductivity, and greatly if their masses differ widely.", "An element's sites are numbered in the order in which the structure lists them.", "Wavevectors q are in the reciprocal axes of the conventional cell.", "The values leave out spin–orbit coupling.", "The remaining notes are on the crystal's structure and ground state.", "The gap in r²SCAN+rVV10 is typically 20 to 30% too narrow, by our tests."], "caution": "Some of these results are doubtful; see the notes after them.", "values": {"conductivity_W_per_m_K": null}, "structure": {"cell": {"a": 6.456, "b": 12.11, "c": 14.77}, "sites": [["Cs", "8j", 0.2326, 0.3811, 0], ["Hg", "4a", 0, 0, 0.25], ["Hg", "8g", 0, 0.3366, 0.25], ["Se", "16k", 0.2184, 0.133, 0.1385]], "relaxed_in": "r²SCAN+rVV10", "starting_structure": "a calculated one from the Materials Project"}, "ground_state": {"method": "r²SCAN+rVV10", "program": "dft", "energy_above_hull_meV_per_atom": 0, "magnetic_order": "none"}, "notes_on_the_results": {"notes": ["The conductivity isn't settled, since at 300 K the calculated widths of its phonons are on average 8.2% of their frequencies, and we trust this perturbation theory only up to 8%. Without four-phonon scattering, whose calculated rates are unsure once they are so high, the mean width would be 4.3%. The fitted force constants give no imaginary phonon.", "The solution itself came to 0.31 W/(m K), as a mean over directions. That and the figures below may be far off, and count as no values. In our tests, crystals that were too anharmonic mostly came out at 0.4 to 0.9 times their measured conductivities, but CuI at 4 times. The force constants were fitted to the forces in 78 randomly displaced supercells, with Born charges found by perturbation theory with r²SCAN.", "By direction, the solution came to 0.27 W/(m K) along a, 0.40 along b and 0.26 along c.", "The heat capacity is 1.26 MJ/(m³ K). In displacements as large as classical thermal motion's, the cubic forces are 26% of the harmonic ones. The strongest bonds set that figure, which says little of a loosely held atom. Over all the modes, most of which carry little heat, the phonons' widths are on average 8.2% of their frequencies, and would be 4.3% without four-phonon scattering. Four-phonon collisions make 34% of the scattering of those that carry the heat.", "Half of the heat is carried by phonons below 19 cm⁻¹, and nine tenths below 66, in a spectrum that reaches 244 and whose widest gap runs from 194 to 231. Half is carried by free paths of over 6.1 nm, in modes that hold 0.69% of the heat capacity. Half is carried by phonons that are faster than 1.1 km/s, and half by those that live longer than 5.0 ps. These medians follow whichever modes still carry the heat, so more scattering can raise them.", "By frequency, in steps of 10 cm⁻¹ from zero, the shares of the heat are 18, 35, 12, 8, 8, 5, 6, 2 and 2%, with 4% above 90. By branch, counted from the lowest at each wavevector, the first 6 carry 17, 25, 20, 2, 1 and 1%, and the other 48 together 34%.", "These are the 8 modes with the largest shares of the heat on this mesh of 450 wavevectors, each with its number of equivalent wavevectors, its frequency, speed and lifetime, and their joint share: branch 2 at q = (0, 1/5, 0), ×2, 8 cm⁻¹, 1.5 km/s, 54 ps, 4.1%; branch 3 at q = (0, 0, 1/5), ×2, 11 cm⁻¹, 2.3 km/s, 28 ps, 3.9%; branch 1 at q = (0, 1/5, 1/5), ×4, 8 cm⁻¹, 1.2 km/s, 42 ps, 3.2%; branch 3 at q = (0, 1/5, 0), ×2, 13 cm⁻¹, 2.3 km/s, 15 ps, 2.8%; branch 2 at q = (1/9, 1/5, 1/5), ×8, 12 cm⁻¹, 1.2 km/s, 16 ps, 2.6%; branch 3 at q = (1/9, 0, 0), ×2, 13 cm⁻¹, 2.3 km/s, 13 ps, 2.5%; branch 3 at q = (0, 1/5, 1/5), ×4, 17 cm⁻¹, 2.2 km/s, 8.0 ps, 2.1%; branch 1 at q = (1/9, 0, 1/5), ×4, 9 cm⁻¹, 1.2 km/s, 23 ps, 2.0%. The modes nearest Γ also stand for the longer waves that the mesh misses, so their shares, and those of the lowest frequencies, depend on the mesh. The four-phonon rates are sampled at random, so the lifetime and share of a mode that is scattered mostly that way can be far off.", "It would be 37% higher without four-phonon scattering, the same with one isotope of each element, and the same by relaxation times. Tunnelling between modes gives 43% of it, or 0.13 W/(m K), which is left out of the shares of the heat above. Our own correction for the longest sound waves, which phono3py's mesh samples poorly, gives 8% of the conductivity. In grains of 100 nm, whose walls scatter every phonon, it is 0.28 W/(m K), or 90% as much. That includes 0.13 W/(m K) of tunnelling, which was calculated again with the walls' scattering added to the modes' widths. Of the heat in those grains, tunnelling aside, half is carried below 22 cm⁻¹ and nine tenths below 68, and the lowest three branches carry 55%. With tunnelling, the conductivity within such a grain is 0.25 W/(m K) along a, 0.36 along b and 0.24 along c. Tunnelling isn't calculated again for the mean values without four-phonon scattering and with one isotope of each element, but is held at 0.13 W/(m K).", "By the fitted force constants, the lowest optical mode at Γ is 21 cm⁻¹, moving the atoms mostly along b, with 44% of its kinetic energy on Hg (36% on Hg2), 31% on Se and 24% on Cs; and the lowest mode of the waves that double the cell, at the zone-boundary point q = (0, 0, 1), is 13 cm⁻¹, moving the atoms mostly along b, with 94% of its kinetic energy on Hg (71% on Hg2 and 23% on Hg1). Under 40 cm⁻¹ the fit can be off by tens of cm⁻¹, and can hide a weak instability. A mode can be low because its atoms are heavy, so these shares needn't show which atom is held most loosely.", "At 300 K its phonons are strongly damped. Heat then also shifts their frequencies, which is left out, and can change the value by a third or more.", "A separate calculation of its harmonic spectrum, by frozen waves, found no imaginary mode at its own wavevectors."]}, "run_times": {"this_property": ["Drawing of randomly displaced supercells: 2 s on 4 vCPUs (AMD EPYC).", "r²SCAN+rVV10 single point, 82 runs: from 15 s (54 atoms, 4 k-points) to 79 s (90 atoms, 9 k-points) on 16 vCPUs, summing to 43 min.", "r²SCAN DFPT permittivity and Born charges with their ground state (18 atoms, 45 k-points, further k-points of its own for the field's response): 47 s on 16 vCPUs (AMD EPYC).", "phono3py and FourPhonon, phonon Boltzmann transport with three-phonon scattering and randomly sampled four-phonon processes, after a fit of force constants to given forces (18 atoms, 450 three-phonon q-points): 3.5 min on 16 vCPUs (AMD EPYC).", "Together these used 13 vCPU-hours."]}}